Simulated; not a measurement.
{"material": "amorphous In₅₈Sn₃₀Ga₁₂ oxide", "family": "amorphous oxide semiconductors", "design": {"base": "In", "second": "Ga", "second_percent": 12, "third": "Sn", "third_percent": 30, "fourth": null, "fourth_percent": 0}, "nominal_atomic_percent": {"Ga": 4.53, "In": 21.89, "O": 62.26, "Sn": 11.32}, "method": "One cell of this glass, which learned potentials quenched from the melt and DFT then relaxed. One cell's values scatter about the glass's. Springs kept the hot anions from pairing. So fast a quench leaves more disorder than a real glass has, and the composition may really crystallise or unmix. VASP then calculated the cells in r²SCAN+rVV10 at one k-point, without spin. A cell counts as relaxed if no force is over 0.15 eV/Å. A learned potential proposes how the ions follow a strain or a field, and directions in which it slides are pinned. That can leave one cell's modulus a fifth too high. The moduli are Voigt's averages, an upper bound. Neighbours are counted within 1.32 times the cation's usual distance to its three nearest anions, and their means are over the cations. The mean bond length averages each kind of bond's median. The formation energy is from the elements' crystals and molecules, whose runs had their own cutoff and k-meshes, with no correction. The electrons' responses are plain r²SCAN's. ε∞ is from our DFT code, by perturbation theory on a 3×3×3 mesh, with the cells as VASP had relaxed them. The ions' part of κ is VASP's, with Born charges from a finite field at one k-point. The spectrum is VASP's, of independent electrons on a 3×3×3 mesh, with the empty bands raised by HSE06's shift. Tauc's line is fitted where α is 30,000 to 200,000 per cm, and no gap is given where it ends well below the cells' lowest transitions. The index is at 633 nm, from our DFT code's ε∞, with that spectrum's dispersion.", "check_against_measurements": {"summary": "Against measurements on dense films and bulk glasses of oxides and oxynitrides, this method's mean error, and its root-mean-square error in a change, were: density 1% low and 5% (45 cases); Young's modulus 18% low and 21% (29 cases); index 1% high and 3% (34 cases); dielectric constant κ 3% low and 37% (76 cases); Tauc gap 13% low and 23% (31 cases, and 1 with no value). Over amorphous materials of all sorts, they were 1% high and 2% for 50 bond lengths, and 1% high and 13% for 53 coordination numbers. No formation energy or thermal conductivity was compared. Those cases had ε∞ from VASP's finite field at one k-point, so the index and κ with our DFT code's ε∞ haven't been compared with measurements.", "properties": {"density": {"bar": "met", "least_change_taken_as_resolved": "12%"}, "Young's modulus": {"bar": "missed, with an error in a change of 21% (23% among films), against a bar of 11% and 64% for predicting no change", "least_change_taken_as_resolved": "26%"}, "refractive index": {"bar": "missed, with an error in a change of 4.1% among films, against a bar of 3.5% and 19% for predicting no change", "least_change_taken_as_resolved": "7%"}, "dielectric constant κ": {"bar": "missed, with an error in a change of 37% (45% among films), against a bar of 15% and 90% for predicting no change", "least_change_taken_as_resolved": "57%"}, "mean bond length": {"bar": "missed, with an error in a change of 2.7% among films, against a bar of 2% and 22% for predicting no change", "least_change_taken_as_resolved": "4%"}, "mean coordination number": {"bar": "missed, with an error in a change of 13% (15% among films), against a bar of 10% and 69% for predicting no change", "least_change_taken_as_resolved": "17%"}}}, "atoms_in_the_cell": {"Ga": 4, "In": 22, "O": 63, "Sn": 12}, "density_g_per_cm3": 6.553, "youngs_modulus_gpa": 116.44, "mean_coordination": 5.711, "mean_bond_length_angstrom": 2.112, "formation_energy_ev_per_atom": -1.775, "static_dielectric_constant": 13.818, "refractive_index": 2.141, "bulk_modulus_gpa": 102.749, "shear_modulus_gpa": 44.405, "electronic_dielectric_constant": 4.32, "hse06_gap_between_levels_at_gamma_ev": 2.186, "failures": [], "structure_from_the_learned_potential": {"cubic_cell_side_angstrom": 11.003, "positions_angstrom": {"Ga": [[0.225, 1.839, 6.861], [7.869, 4.074, 10.892], [9.783, 6.924, 0.483], [5.553, 6.328, 6.793]], "In": [[4.297, 8.988, 8.681], [7.275, 3.977, 7.16], [6.739, 0.161, 8.563], [8.657, 5.242, 3.323], [1.832, 10.058, 5.768], [8.216, 1.712, 5.219], [10.095, 0.71, 9.813], [0.349, 3.033, 3.647], [9.252, 1.935, 1.523], [2.997, 1.191, 3.438], [5.234, 3.07, 9.692], [8.705, 6.725, 8.691], [10.607, 3.785, 9.441], [3.072, 5.083, 3.567], [2.431, 1.182, 8.81], [7.892, 8.111, 3.615], [0.899, 10.156, 1.073], [4.008, 8.579, 3.866], [9.959, 9.89, 7.21], [6.127, 2.769, 2.399], [0.088, 7.402, 3.747], [10.085, 4.984, 5.935]], "O": [[1.132, 0.654, 4.295], [3.448, 10.614, 9.762], [5.896, 1.151, 10.19], [7.298, 6.266, 7.247], [2.078, 7.983, 4.88], [4.954, 4.35, 2.992], [6.907, 6.33, 3.009], [4.068, 6.877, 2.64], [4.753, 1.119, 2.272], [2.646, 5.109, 5.666], [7.314, 1.198, 1.733], [2.345, 3.201, 2.795], [0.895, 1.852, 10.116], [3.888, 4.295, 8.675], [6.258, 9.192, 9.356], [5.433, 9.906, 1.058], [3.532, 5.567, 0.533], [6.051, 4.028, 0.537], [3.816, 2.274, 5.157], [9.636, 1.63, 3.576], [0.539, 7.375, 0.069], [4.555, 7.293, 5.574], [8.722, 10.599, 8.684], [8.653, 7.95, 10.394], [10.867, 9.275, 5.446], [3.673, 10.569, 4.818], [1.048, 0.201, 7.373], [5.33, 4.494, 6.441], [2.619, 9.077, 1.887], [2.269, 0.779, 1.386], [4.304, 1.849, 7.74], [10.964, 9.326, 2.789], [1.793, 2.811, 7.59], [6.884, 1.714, 6.925], [2.863, 7.73, 10.142], [0.025, 3.096, 1.599], [4.278, 6.881, 8.087], [2.392, 8.823, 7.542], [10.671, 5.042, 3.967], [9.809, 0.629, 5.985], [9.525, 6.909, 2.247], [0.112, 3.165, 5.648], [5.968, 9.151, 3.834], [8.11, 3.772, 1.992], [8.265, 3.868, 5.314], [1.521, 6.243, 2.647], [9.227, 5.372, 10.521], [6.357, 1.179, 4.329], [7.022, 3.992, 9.162], [10.104, 0.196, 0.818], [8.336, 10.192, 4.116], [10.338, 8.016, 8.073], [9.217, 6.955, 4.856], [9.039, 2.653, 10.564], [10.039, 2.184, 8.208], [0.644, 9.994, 9.939], [7.827, 9.225, 1.771], [1.582, 6.347, 8.162], [9.675, 5.012, 7.898], [6.021, 6.893, 0.119], [1.368, 4.472, 10.414], [5.339, 10.318, 7.186], [3.549, 2.326, 10.766]], "Sn": [[1.025, 8.202, 9.187], [2.878, 5.657, 9.612], [2.762, 7.001, 6.547], [3.497, 3.53, 6.769], [2.478, 7.236, 1.2], [6.642, 10.66, 2.742], [6.869, 8.656, 0.152], [5.491, 5.774, 1.629], [10.284, 10.714, 4.069], [5.087, 0.882, 5.981], [4.307, 0.436, 0.386], [1.773, 2.791, 0.69]]}}, "structure_relaxed_by_dft": {"cubic_cell_side_angstrom": 10.989, "positions_angstrom": {"Ga": [[0.223, 1.841, 6.842], [7.855, 4.076, 10.886], [9.773, 6.922, 0.491], [5.543, 6.315, 6.778]], "In": [[4.297, 8.982, 8.652], [7.277, 3.972, 7.156], [6.73, 0.16, 8.548], [8.651, 5.236, 3.333], [1.822, 10.04, 5.752], [8.201, 1.714, 5.211], [10.079, 0.713, 9.794], [0.342, 3.032, 3.631], [9.232, 1.934, 1.515], [2.987, 1.187, 3.43], [5.229, 3.058, 9.698], [8.699, 6.727, 8.684], [10.598, 3.788, 9.431], [3.053, 5.083, 3.568], [2.414, 1.166, 8.801], [7.882, 8.105, 3.629], [0.888, 10.139, 1.064], [4.004, 8.571, 3.857], [9.936, 9.885, 7.188], [6.112, 2.764, 2.422], [0.092, 7.395, 3.743], [10.1, 4.992, 5.935]], "O": [[1.125, 0.657, 4.291], [3.435, 10.58, 9.749], [5.875, 1.126, 10.18], [7.29, 6.263, 7.248], [2.059, 7.96, 4.866], [4.937, 4.342, 3.012], [6.894, 6.323, 3.027], [4.07, 6.88, 2.629], [4.745, 1.106, 2.27], [2.632, 5.1, 5.67], [7.3, 1.198, 1.737], [2.344, 3.204, 2.782], [0.886, 1.856, 10.106], [3.887, 4.273, 8.66], [6.249, 9.179, 9.351], [5.415, 9.866, 1.066], [3.561, 5.572, 0.518], [6.028, 4.002, 0.553], [3.801, 2.263, 5.146], [9.615, 1.636, 3.567], [0.543, 7.391, 0.068], [4.534, 7.284, 5.562], [8.707, 10.583, 8.67], [8.658, 7.963, 10.379], [10.843, 9.258, 5.429], [3.665, 10.551, 4.814], [1.034, 0.189, 7.361], [5.327, 4.473, 6.424], [2.626, 9.085, 1.876], [2.254, 0.779, 1.387], [4.286, 1.808, 7.721], [10.949, 9.314, 2.777], [1.788, 2.809, 7.586], [6.871, 1.71, 6.92], [2.867, 7.731, 10.123], [0.02, 3.095, 1.583], [4.269, 6.861, 8.085], [2.389, 8.816, 7.523], [10.687, 5.049, 3.955], [9.797, 0.638, 5.972], [9.506, 6.912, 2.258], [0.122, 3.171, 5.63], [5.96, 9.147, 3.857], [8.097, 3.774, 1.996], [8.277, 3.869, 5.31], [1.519, 6.243, 2.617], [9.221, 5.372, 10.516], [6.341, 1.18, 4.322], [7.005, 3.992, 9.154], [10.081, 0.189, 0.816], [8.321, 10.187, 4.135], [10.326, 8.015, 8.059], [9.206, 6.939, 4.871], [9.022, 2.646, 10.541], [10.015, 2.192, 8.189], [0.647, 9.999, 9.912], [7.822, 9.22, 1.779], [1.566, 6.337, 8.148], [9.676, 5.02, 7.895], [6.103, 6.843, 0.141], [1.385, 4.48, 10.397], [5.358, 10.271, 7.151], [3.537, 2.308, 10.742]], "Sn": [[1.023, 8.202, 9.167], [2.895, 5.658, 9.585], [2.747, 6.988, 6.537], [3.494, 3.511, 6.76], [2.49, 7.239, 1.188], [6.626, 10.644, 2.739], [6.87, 8.642, 0.155], [5.491, 5.758, 1.647], [10.266, 10.705, 4.052], [5.074, 0.866, 5.97], [4.287, 0.415, 0.388], [1.776, 2.799, 0.685]]}}, "run_times": ["r²SCAN response to a field in our DFT code, 4 runs (98 to 101 atoms): 27 to 37 s each on one H100."]}